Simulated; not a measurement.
{"formula": "SrCaAgGe", "space_group": "F-43m", "property": "orbital make-up of the electronic states", "method": {"name": "r²SCAN, with Löwdin's projections of the states", "program": "our DFT code", "known_error": "In our tests on 61 crystals, our DFT code and VASP agreed within 0.05 eV on a centre and 1 point on a share nine times in ten, but another choice of orbitals often changes a share by 10 to 60% of itself, and typically moves a centre by 0.1 eV, or by 0.3 for an early metal's d and 0.7 for a metal's p."}, "notes": ["Our DFT code projects the states on free atoms' orbitals, made orthogonal by Löwdin's method, and our own script averages over energy, so counts and shares are approximate.", "A shell's centre is the mean energy of the middle 80% of its filled states, over all its element's atoms, and its marks are the means around their 10% and 90% points. Its count includes its share of the bonds, so a formally empty shell has one too.", "Energies are from the Fermi level, and states are counted down to −12 eV, or −17 for Ge 4s and Ge 4p. A shell may have gaps between its marks, so its centre is a mean and needn't be a level. Weight in a distant band can pull a mark far out, and the centre too.", "Densities of states are of both spins, and are converged to about 5%, except beside narrow peaks and in dips. Those at the Fermi level are averaged over about 0.1 eV, so beside a steep edge they take in its tail.", "The rest of the states lies in shells that aren't named, such as most elements' outer s, or in no orbital, as between the atoms. Most metals' empty p shells aren't projected on, so their neighbours' counts and shares take in part of that weight.", "The empty d shells of Sr and Ca are projected on for the shares, and not for the counts.", "The d shells of Sr and Ca are wide enough to take in part of the neighbours' states, so their weight at the Fermi level can be too high."], "structure": {"cell": {"a": 7.491}, "sites": [["Sr", "4a", 0, 0, 0], ["Ca", "4b", 0.5, 0.5, 0.5], ["Ag", "4c", 0.25, 0.25, 0.25], ["Ge", "4d", 0.75, 0.75, 0.75]], "relaxed_in": "r²SCAN", "starting_structure": "a calculated one from the Alexandria database"}, "values": {"filled_shells": {"Ag 4d": {"electrons_per_atom": 9.9, "centre_eV": -4.71, "lower_mark_eV": -4.8, "upper_mark_eV": -4.6}, "Ge 4s": {"electrons_per_atom": 1.7, "centre_eV": -7.7, "lower_mark_eV": -7.9, "upper_mark_eV": -5.7}, "Ge 4p": {"electrons_per_atom": 4.0, "centre_eV": -1.22, "lower_mark_eV": -3.1, "upper_mark_eV": -0.4}}, "states_at_the_fermi_level_per_eV_per_atom": 0.54, "mean_states_per_eV_per_atom_in_ranges_from_the_fermi_level": {"−1.5 to 0 eV": 0.7, "−0.3 to 0 eV": 0.44, "0 to 0.3 eV": 0.33, "0 to 1.5 eV": 0.26}, "shares_at_the_fermi_level_percent": {"Ge 4p": 42, "Sr 4d": 22, "Ca 3d": 19, "Ag 4d": 2, "Ge 4s": 1, "the rest": 14}, "states_at_the_fermi_level_per_eV_per_atom_of_its_element": {"Sr 4d": 0.47, "Ca 3d": 0.42, "Ag 4d": 0.048, "Ge 4s": 0.016, "Ge 4p": 0.91}}, "ground_state": {"method": "r²SCAN", "program": "our DFT code", "energy_above_hull_meV_per_atom": 102, "magnetic_order": "none"}, "notes_on_the_results": {"notes": ["Within 1.5 eV of the Fermi level the density of states, per eV and atom and averaged over about 0.1 eV, is highest (1.00) at −1.15 eV. It stays above half of that from −1.43 to −0.43 eV. Within 1.5 eV of the Fermi level it is lowest (0.068) at +1.15 eV."]}, "run_times": {"this_property": ["Our DFT code, r²SCAN single point with density of states, 2 runs (4 atoms, 8×8×8 k-mesh, 15×15×15 k-mesh for the density of states): 16 to 17 s each on 4 vCPUs (AMD EPYC).", "Of these, the runs added for the analysis of the shells (methods run: r²SCAN) used 64 vCPU-seconds.", "Of these, the runs added for the analysis of the Fermi level (methods run: r²SCAN) used 68 vCPU-seconds.", "A calculation may also rest on runs that weren't added for it."]}}